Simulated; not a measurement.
{"formula": "CaNi3(P2O7)2", "space_group": "P2_1/c", "property": "effective masses", "method": {"name": "r²SCAN+U without spin–orbit coupling or phonons, as the bare bands' conductivity masses, averaged over each edge's carriers at 300 K", "program": "The DFT code and BoltzTraP2 26.3.1"}, "notes": ["A carrier's mass is the harmonic mean over directions.", "The distance to the next band is the least at one k-point, among the states within 0.1 eV of the edge.", "The moments are held in their order, which a real crystal may have lost at 300 K. Another order, even of nearly the same energy, can halve or double a heavy mass.", "Values are capped at 50 mₑ. A heavier mass is only rough, and the interpolation's noise can make it far too light.", "These masses can depend strongly on the U, and with the same U two codes differed by a quarter in one of our tests. Real carriers in such a crystal may hop as small polarons, which are left out.", "Coordinates of k are in the reciprocal axes of the conventional cell.", "The remaining notes are on the crystal's structure and ground state.", "In our tests on oxides of divalent Mn or Ni, the gap in r²SCAN with a U was mostly too narrow, by up to 1.8 eV.", "r²SCAN+U can choose the wrong magnetic order, or give one to a crystal that really has none."], "caution": "Some of these results are doubtful; see the notes after them.", "values": {"electron_mass_mₑ": "over 50", "electron_masses_by_direction_mₑ": {"along [101]": 39, "at 14° from [10−1]": "over 50", "along b": "over 50"}, "electron_density_of_states_mass_mₑ": 21, "effective_density_of_conduction_states_at_300_K_per_cm3": 2.4e+21, "conduction_bottom_at": "zone-boundary point k = (0.5, 0, −0.5)", "distance_to_the_next_conduction_band_of_its_spin_eV": 0.06, "hole_mass_mₑ": 15, "hole_masses_by_direction_mₑ": {"at 12° from c": 9.4, "along b": 19, "at 12° from the normal to the bc plane": 25}, "hole_density_of_states_mass_mₑ": 12, "effective_density_of_valence_states_at_300_K_per_cm3": 1e+21, "valence_top_at": "zone-boundary point k = (0.5, 0, 0)", "distance_to_the_next_valence_band_of_its_spin_eV": 0.06}, "structure": {"cell": {"a": 7.323, "b": 7.58, "c": 9.396, "beta": 111.93}, "sites": [["Ca", "2a", 0, 0, 0], ["Ni", "2b", 0.5, 0, 0], ["Ni", "4e", 0.3154, 0.1272, 0.4751], ["P", "4e", 0.0968, 0.0663, 0.7029], ["P", "4e", 0.3802, 0.7049, 0.1915], ["O", "4e", 0.1093, 0.5262, 0.8054], ["O", "4e", 0.1212, 0.1934, 0.5873], ["O", "4e", 0.173, 0.623, 0.1749], ["O", "4e", 0.2269, 0.1196, 0.8693], ["O", "4e", 0.3307, 0.6212, 0.6065], ["O", "4e", 0.4713, 0.5765, 0.1125], ["O", "4e", 0.4903, 0.7133, 0.3643]], "relaxed_in": "r²SCAN+U (U = 2.4 eV on Ni)", "starting_structure": "a calculated one from the Materials Project"}, "ground_state": {"method": "r²SCAN+U", "program": "dft", "energy_above_hull_meV_per_atom": 0, "magnetic_order": "antiferromagnetic"}, "notes_on_the_results": {"notes": ["Electrons, whose edge lies at the zone-boundary point k = (0.5, 0, −0.5): 39.0 mₑ along [101], 400 at 14° from [10−1] and 600 along b, with a harmonic mean of 100. Their density-of-states mass, with all bands and valleys, is 20.9 mₑ. At the edge's own wavevector, the next band of its spin lies 0.10 eV higher. Among the states within 0.1 eV of the edge, that vertical distance falls to about 0.06 eV."], "on_the_method": {"known_error": "We have no test on magnets or on bands as narrow as its electrons' and holes', whose masses depend strongly on the functional and the U, and whose real carriers often hop as small polarons."}}, "run_times": {"this_property": ["r²SCAN+U single point with band energies, 8 runs (44 atoms, 90 k-points, spin-polarised): from 58 s (bands at 8 k-points) to 3.5 min (bands at 160 k-points) on 16 vCPUs (AMD EPYC), summing to 19 min.", "BoltzTraP2, band interpolation and Boltzmann transport (44 atoms, 24 bands, 327 irreducible k-points): 9 s on 4 vCPUs (Intel Xeon).", "Together these used 5.2 vCPU-hours."]}}